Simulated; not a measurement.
{"formula": "Cs2TeOF4", "space_group": "Cmcm", "property": "Seebeck coefficient against doping and temperature", "of": {"carriers": "holes"}, "method": {"name": "Boltzmann equation at a constant relaxation time, on r²SCAN's bands with spin–orbit coupling", "program": "The DFT code and BoltzTraP2 26.3.1", "known_error": "In our only tests with gaps over 1 eV in r²SCAN, on three oxides and TiCoSb, whose gaps reach 2.2 eV, it fell short of all 14 measured coefficients, typically by a third."}, "notes": ["BoltzTraP2 interpolated the bands from 104 k-points that symmetry leaves distinct, and misses further points near the edges by about 1 meV.", "Each mass is that of one parabolic band with as many holes and the same conductivity or Seebeck coefficient.", "While one sign of carrier conducts, the coefficient depends on how the relaxation time changes with energy, and not on its length. The second set of values has scattering in proportion to the density of states, which in doped crystals missed measurements by more, nearly always falling short, and sometimes had the wrong sign.", "Doping only moves the Fermi level in the static crystal's bands, which is crude at 10²¹ per cm³. Phonon drag and polarons are left out, and whether the crystal can be so doped or so heated isn't calculated.", "The remaining notes are on the crystal's structure and ground state.", "The gap of a halide in r²SCAN is typically 25 to 35% too narrow, by our tests."], "caution": "Some of these results are doubtful; see the notes after them.", "structure": {"cell": {"a": 6.692, "b": 14.465, "c": 7.241}, "sites": [["Cs", "4c", 0, 0.0597, 0.25], ["Cs", "4c", 0, 0.741, 0.25], ["Te", "4c", 0, 0.3927, 0.25], ["O", "4c", 0, 0.2684, 0.25], ["F", "16h", 0.2242, 0.3901, 0.0507]], "relaxed_in": "r²SCAN", "starting_structure": "a measured one from the Crystallography Open Database"}, "values": {"net_doping_per_cm3": [1e+18, 1e+19, 1e+20, 1e+21], "seebeck_coefficient_microvolt_per_K": {"300 K": [844, 646, 448, 252], "600 K": [887, 689, 490, 291], "900 K": [899, 701, 502, 302]}, "seebeck_coefficient_with_scattering_by_density_of_states_microvolt_per_K": {"300 K": [794, 596, 399, 210], "600 K": [889, 690, 492, 296], "900 K": [913, 715, 516, 318]}, "seebeck_coefficient_by_axis_microvolt_per_K": {"a": {"300 K": [835, 636, 438, 242], "600 K": [875, 677, 478, 278], "900 K": [887, 688, 490, 290]}, "b": {"300 K": [857, 659, 461, 265], "600 K": [933, 735, 536, 339], "900 K": [956, 757, 559, 360]}, "c": {"300 K": [874, 675, 477, 281], "600 K": [912, 713, 515, 316], "900 K": [919, 721, 522, 322]}}, "conductivity_over_relaxation_time_1e18_per_ohm_m_s": {"300 K": [0.0014, 0.014, 0.14, 1.3], "600 K": [0.00086, 0.0086, 0.086, 0.83], "900 K": [0.00064, 0.0064, 0.064, 0.62]}, "conductivity_over_relaxation_time_by_axis_1e18_per_ohm_m_s": {"a": {"300 K": [0.0031, 0.031, 0.31, 2.9], "600 K": [0.0018, 0.018, 0.18, 1.7], "900 K": [0.0013, 0.013, 0.12, 1.2]}, "b": {"300 K": [8.6e-05, 0.00086, 0.0086, 0.082], "600 K": [6.6e-05, 0.00066, 0.0066, 0.065], "900 K": [6.3e-05, 0.00063, 0.0063, 0.063]}, "c": {"300 K": [0.00096, 0.0096, 0.096, 0.93], "600 K": [0.00074, 0.0074, 0.074, 0.73], "900 K": [0.00061, 0.0061, 0.061, 0.6]}}, "fermi_level_below_the_valence_band_top_eV": {"300 K": [-0.2, -0.14, -0.08, -0.02], "600 K": [-0.46, -0.34, -0.22, -0.1], "900 K": [-0.72, -0.54, -0.36, -0.18]}, "conductivity_mass_in_electron_masses": {"300 K": [20, 20, 20, 22], "600 K": [33, 33, 33, 34], "900 K": [44, 44, 44, 45]}, "seebeck_mass_in_electron_masses": {"300 K": [15, 15, 15, 15], "600 K": [11, 11, 10, 10], "900 K": [7.7, 7.7, 7.7, 7.5]}, "highest_power_factor_over_relaxation_time_1e10_W_per_m_K2_s": {"300 K": 8.3, "600 K": 7.1, "900 K": 5.7}, "doping_at_that_power_factor_per_cm3": {"300 K": 1e+21, "600 K": 1e+21, "900 K": 1e+21}, "seebeck_coefficient_at_that_power_factor_microvolt_per_K": {"300 K": 252, "600 K": 291, "900 K": 302}, "gap_of_these_bands_eV": 5.61}, "ground_state": {"method": "r²SCAN", "program": "dft", "energy_above_hull_meV_per_atom": 0, "magnetic_order": "none"}, "notes_on_the_results": {"notes": ["The holes are so heavy that they may hop rather than move in bands, which the calculation assumes.", "The bands have a gap of 5.61 eV, against a gap of 5.70 eV without spin–orbit coupling.", "Within 0.3 eV of their top, the valence bands have maxima at Γ (one valley), at the zone-boundary point k = (0, 1, 0) (one valley, 0.01 eV lower), at the zone-boundary point k = (0, 1, 0.5) (one valley, shared by 2 bands, 0.05 eV lower), at Γ (one valley, 0.10 eV lower) and further off at other points. Here k is in the reciprocal axes of the conventional cell. Valleys with a barrier of under 15 meV between them count as one.", "The values without an axis are for grains of all orientations side by side. It can conduct under 5% as well along b as it does at best, so the coefficient there is of little use.", "The highest power factor is sought among the dopings of 10¹⁷ to 10²¹ per cm³ that give the coefficient the carriers' own sign, and leave the Fermi level within 0.5 eV of the gap. At 300, 600 and 900 K it is still rising at one of those limits."]}, "run_times": {"this_property": ["r²SCAN+SOC single point with band energies, 3 runs (16 atoms, 36 k-points): from 7 s (bands at 9 k-points) to 64 s (bands at 95 k-points) on 16 vCPUs, summing to 81 s.", "BoltzTraP2, band interpolation and Boltzmann transport (16 atoms, 12 bands, 104 irreducible k-points): 4 s on 4 vCPUs (AMD EPYC).", "BoltzTraP2, band interpolation and search for valleys (16 atoms, 12 bands, 104 irreducible k-points): 2 s on 4 vCPUs (AMD EPYC).", "Together these used 22 vCPU-minutes."]}}